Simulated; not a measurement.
{"formula": "Zr2Mo", "space_group": "Cmcm", "property": "Bader charges", "method": {"name": "r²SCAN, with Bader's analysis of the density", "program": "our DFT code", "known_error": "In our tests on over 100 crystals, our DFT code's and VASP's mean charges of an element differed by 0.01 e in the median, and by about 0.3 e at most, in perchlorates, where our DFT code's match a calculation with all the electrons."}, "notes": ["Sites are numbered by element in the order of the structure's list, and are given only where an element's atoms differ by 0.05 e or more.", "A Bader charge is not an oxidation state: in a salt it's usually smaller, and in an alloy it also counts how the atoms share the space.", "Our own script averages the atoms' charges, and gives any maximum of the density on a bond between two like atoms of a non-metal or metalloid to those atoms.", "Electrons between the atoms, as in an electride, count as an atom's unless the density has a maximum there."], "values": {"mean_charges_e": {"Zr": 0.72, "Mo": -1.45}, "charges_of_unlike_sites_e": {"Zr1": 1.02, "Zr2": 0.43}, "mean_basin_volumes_Å3": {"Zr": 18.2, "Mo": 24.7}}, "structure": {"cell": {"a": 3.389, "b": 14.311, "c": 5.034}, "sites": [["Zr", "4c", 0, 0.0739, 0.25], ["Zr", "4c", 0, 0.7727, 0.25], ["Mo", "4c", 0, 0.4214, 0.25]], "relaxed_in": "r²SCAN", "starting_structure": "a calculated one from the Open Quantum Materials Database"}, "ground_state": {"method": "r²SCAN", "program": "our DFT code", "energy_above_hull_meV_per_atom": 104, "magnetic_order": "none"}, "run_times": {"this_property": ["Our DFT code, r²SCAN single point with Bader charges (6 atoms, 750 k-points): 31 s on 4 vCPUs (Intel Xeon)."]}}